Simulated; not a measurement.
{"step": "AlI* → Al* + I*", "face": "D0₂₃-ZrAl₃(110)", "about": "Part of a network of reactions for the thermal atomic layer deposition of ZrAl3 on itself. The slab was cut from the crystal at rev-vdW-DF2's lattice (a = 4.007, c = 17.296 Å), and is 8.6 Å thick, with its lowest 57% of atoms held and Al outermost. In rev-vdW-DF2 it had the lowest surface energy of 26 endings of 5 low-index faces that aren't polar, each in its smallest cell, at chemical potentials midway between those of the film's equilibria with its two neighbouring solids. In rev-vdW-DF2's tests of this slab with Cl, CO and an adatom, a finer k-mesh than the energies' moved an energy of adsorption by up to 0.03 eV (1.9%), a wider cell (where the site was the same) by 0.01 eV (0.7%), and more held layers by 0.05 eV (3.6%), where the percentages are of those energies' mean size. The film is taken to be this form of the crystal, though it may grow in another, or be amorphous.", "method": "Plane-wave PAW DFT in our DFT code. rev-vdW-DF2 made the structures and vibrations, from starts that learned potentials proposed, and r²SCAN+rVV10, optB88-vdW and RPBE are single points on those structures. optB88-vdW is close kin to rev-vdW-DF2, so their agreement shows little, and RPBE has no dispersion, so it binds large fragments too weakly. A star marks what is adsorbed. Each fragment is alone in its cell on a clean face, where a film that grows is crowded and rough. Energies are electronic, with no zero-point energy unless they say so. The slab is Al66Zr18, with its lowest 48 atoms held, in a cell of 1.47 nm² by 25 Å, with a dipole correction. Its k-mesh is 2×2 shifted for structures and 3×3 shifted for energies, which are extrapolated from a Gaussian smearing of 0.2 eV. Each energy had a search for lower electronic states. rev-vdW-DF2's also tested for a magnet, and the other methods have spin only where it found one. Wavenumbers are with the slab held still, so by the reduced mass the stretch of a bond to one of its atoms is too low, by up to about half where that atom is much the lighter. Reactants and products are each at their lowest found, and apart, from runs that aren't among those timed here. Free molecules and solids were relaxed in rev-vdW-DF2 too, in cells and meshes of their own, and each method has one cutoff for them and the slab. Atoms count as bonded within 1.22 times the sum of their covalent radii plus 0.1 Å, and hollows of different stacking aren't told apart.", "search": "The learned potential PET-MAD began 18 scans and 40 guesses with the bonds half made, and refined the lowest, which it also tried at 24 other places. Another learned potential climbed from 32 copies of the lowest tops. DFT tried 3 of the lowest paths, and a lower one may exist. Moves between sites and conformers are taken to be faster than the step. One calculator jumped between all these structures, which is the likely cause of any warning on its trajectory's energy.", "known_errors": ["Against 15 barriers of small molecules on Ru, Rh, Ir and NiAl, derived from measurements (three are those of functionals that match molecular beams, one of them RPBE), the mean absolute error was 0.41 eV (46% of the mean size) in rev-vdW-DF2, 0.50 (55%) in r²SCAN+rVV10, 0.35 (39%) in optB88-vdW and 0.16 (18%) in RPBE. On average rev-vdW-DF2 put the 7 from the gas 0.56 eV (77%) too low, the 5 splittings on the surface 0.29 eV (31%) too low and the 3 recombinations 0.28 eV (22%) too high. In rev-vdW-DF2, 29 differences between them of over 0.2 eV (0.87 on average) were 58% off, and 86% had the right sign. So rev-vdW-DF2 missed our pass mark (0.2 eV and 25%, with differences under 50% off and 85% right in sign). RPBE met it. Trends between faces are barely tested. No measured case had a halogen, a precursor or a large ligand, or was on Mo or a silicide.", "In all 26 whole reactions that were checked against tabulated enthalpies (of metal halides, carbonyls and RuO₄), all four methods put the way from the gaseous precursor to the film too far uphill, by a mean 1.6 to 1.9 eV a molecule (47% to 57% of the mean size). Their spread doesn't show this error, and how it's shared among the steps is unknown.", "A random 162 steps were searched again on PET-MAD alone, about three times as hard and from another seed. In rev-vdW-DF2 its top was over 0.1 eV lower (about 14% of a typical barrier) in 24, and that much higher in 11. Only 10 of the lower ones were converged saddles that lead to the products, and those were at most 0.5 eV lower.", "As a test of the program alone, VASP made r²SCAN+rVV10 single points on the same structures for 1099 steps of smaller fragments without spin. Its barriers differed from our DFT code's by a mean 0.004 eV (0.6% of their mean size), and by at most 0.03."], "outcome": "The top is a saddle that was converged on DFT's forces, with a negative curvature along its mode. DFT relaxations from its two sides gave the structures before and after it. Those could stop at 0.05 eV/Å, so either may be a shelf and no true minimum.", "top_above_the_reactants_eV": {"rev-vdW-DF2": 0.19, "r²SCAN+rVV10": 0.29, "optB88-vdW": 0.19, "RPBE": 0.25, "range": "0.10 eV, 43% of their mean size (0.10 eV without RPBE)"}, "top_above_the_free_molecule_eV": {"rev-vdW-DF2": -1.84, "r²SCAN+rVV10": -2.19, "optB88-vdW": -1.75, "RPBE": -1.44, "range": "0.75 eV, 42% of their mean size (0.44 eV without RPBE)", "signs": "agree"}, "reaction_energy_eV": {"rev-vdW-DF2": -0.43, "r²SCAN+rVV10": -0.4, "optB88-vdW": -0.41, "RPBE": -0.36, "range": "0.07 eV, 18% of their mean size (0.03 eV without RPBE)", "signs": "agree"}, "rates": {"about": "By transition-state theory, at kT/h over the highest in free energy of the top and the two sides, with no tunnelling, diffusion or count of equivalent paths. Where two fragments meet, a constant is per site, and is to be multiplied by both coverages. The adsorbate's atoms vibrate harmonically on a rigid slab, with imaginary modes and those under 50 cm⁻¹ raised to that, which understates the entropy of what is loosely bound.", "°C": [200, 300, 400], "forward": {"rev-vdW-DF2_zero_point_change_to_the_top_eV": -0.01, "rev-vdW-DF2_prefactor_over_the_top_at_300_°C_per_s": "2.2e+12", "log10_rate_constant_per_s": {"rev-vdW-DF2": [10.5, 10.8, 11.1], "r²SCAN+rVV10": [9.3, 9.9, 10.3], "optB88-vdW": [10.4, 10.8, 11.0], "RPBE": [9.8, 10.2, 10.6], "range": [1.2, 0.9, 0.8], "range_without_RPBE": [1.2, 0.9, 0.8]}}, "backward": {"rev-vdW-DF2_zero_point_change_to_the_top_eV": 0.0, "rev-vdW-DF2_prefactor_over_the_top_at_300_°C_per_s": "1.9e+12", "log10_rate_constant_per_s": {"rev-vdW-DF2": [5.8, 6.9, 7.7], "r²SCAN+rVV10": [5.0, 6.3, 7.2], "optB88-vdW": [5.9, 7.0, 7.8], "RPBE": [5.7, 6.9, 7.7], "range": [0.9, 0.7, 0.6], "range_without_RPBE": [0.9, 0.7, 0.6]}}, "from_the_gas": {"about": "Of an ideal gas that is trapped at every collision, and then either leaves or takes this step, on 15 sites a nm².", "collisions_per_site_and_s_at_10_Pa": [6500.0, 5900.0, 5500.0], "log10_chance_per_collision": {"rev-vdW-DF2": [0.0, 0.0, 0.0], "r²SCAN+rVV10": [0.0, 0.0, 0.0], "optB88-vdW": [0.0, 0.0, 0.0], "RPBE": [0.0, 0.0, 0.0], "range": [0.0, 0.0, 0.0], "range_without_RPBE": [0.0, 0.0, 0.0]}}}, "in_rev-vdW-DF2": {"apart": {"AlI*": "Al to 5 Al", "Al*": "Al to 5 Al", "I*": "I to 2 Al"}, "along_the_path": {"before": {"eV_against_the_top_on_the_structures_mesh": -0.18, "parting_Al1–I2_Å": 2.58, "bonded": "Al to 5 Al"}, "top": {"eV_against_the_top_on_the_structures_mesh": 0.0, "parting_Al1–I2_Å": 3.12, "bonded": "Al to 5 Al; I to 1 Al"}, "after": {"eV_against_the_top_on_the_structures_mesh": -0.21, "parting_Al1–I2_Å": 4.11, "bonded": "Al to 5 Al; I to 2 Al"}}, "at_the_top": {"bonds_to_the_slab_Å": {"Al1–Al(s)": [2.61, 2.75, 2.77, 2.85, 2.95], "I2–Al(s)": [2.74]}, "own_bonds_Å": {"Al1–I2": 3.12}, "bader_charge_e": -0.53, "bader_charges_e": {"Al1": 0.15, "I2": -0.68}, "work_function_eV": {"clean": 4.21, "with_it": 4.5}, "largest_move_of_a_slab_atom_Å": 0.41, "wavenumbers_cm-1": "27i 24 82 112 195 206", "structure_Å": "Al1 0.00 0.00 1.09; I2 2.74 -0.01 2.58; Al(s) 0.05 0.04 -1.53; Al(s) -2.48 0.52 0.02; Al(s) -0.47 2.53 0.05; Al(s) 0.61 -2.46 -0.21; Al(s) 2.64 -0.49 -0.12"}}, "notes": ["No barrier was sought between the gas and its adsorbed state."], "run_times": ["a search for a fragment's poses with the learned potential PET-MAD (86 atoms): 202 s on 16 vCPUs (Intel Xeon).", "a search for a step's saddles with the learned potential PET-MAD (86 atoms): 533 s on 16 vCPUs (AMD EPYC).", "rev-vdW-DF2 search for a saddle and its ends in our DFT code, with the learned potential PET-MAD choosing the steps, 2 runs (86 atoms): 334 to 551 s each on 16 vCPUs (AMD EPYC).", "rev-vdW-DF2 relaxation of a slab in our DFT code (84 atoms): 34 s on 16 vCPUs (Intel Xeon).", "rev-vdW-DF2 single point on a slab in our DFT code, with a search for lower electronic states, 3 runs (84 to 86 atoms): 63 to 272 s each on 16 vCPUs (AMD EPYC, Intel Xeon).", "r²SCAN+rVV10 single point on a slab in our DFT code, with a search for lower electronic states, 2 runs (84 to 86 atoms): 99 to 307 s each on 16 vCPUs (AMD EPYC, Intel Xeon).", "optB88-vdW single point on a slab in our DFT code, with a search for lower electronic states, 2 runs (84 to 86 atoms): 56 to 58 s each on 16 vCPUs (AMD EPYC).", "RPBE single point on a slab in our DFT code, with a search for lower electronic states, 2 runs (84 to 86 atoms): 31 to 59 s each on 16 vCPUs (AMD EPYC, Intel Xeon).", "searches for saddles and their ends with a learned potential, and not DFT (86 atoms): 44 s on one shared H100.", "rev-vdW-DF2 force constants of an adsorbate by finite differences in our DFT code (86 atoms): 145 s on 16 vCPUs (AMD EPYC)."]}